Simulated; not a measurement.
{"material": "amorphous SiO₂/largely crystalline HfO₂ with an oxide layer of B", "family": "dipole layers between amorphous silica and largely crystalline hafnia", "design": {"dopant": "B", "codopant": null, "share": 50}, "added_cations_1e14_per_cm2": {"B": 7.26}, "method": "Learned potentials made this structure. NEP89 quenched the two films, and PET-MAD relaxed them, and then, with every mass set to 25 u, melted the middle of the stack at 5000 K, held it at 3200 K for 4.5 ps, cooled it to 1400 K in 9 ps and then to 100 K, and relaxed it. r²SCAN at 500 eV (PAW, Γ point, dipole correction) then relaxed it for up to 12 steps, towards 0.12 eV/Å. Atoms tagged 0 stayed where the potentials put them, and those tagged 2 moved as one body. A threshold shift is the vacuum step of a blank, which is the same stack with a layer of HfO₂, less this stack's.", "check_against_measurements": "This method missed its check: for six elements, differences between mean shifts were 0.32 V off, where 0.25 was allowed and predicting no change gives 0.44. That supports a large change's direction, and not its size. The other quantities are unchecked. No measured shift was compared for B.", "limits": "There is no silicon channel, gate metal or fixed charge, and the layer was put at the interface by hand. The potentials have no explicit long-range electrostatics. PET-MAD's energies favour large dipoles more than r²SCAN's do, so it probably exaggerates differences between layers. The slab's free faces can set its gap.", "note": "This is one small glass. Its step scatters by about 0.8 V from glass to glass, so only the mean of many is a prediction. A state's shares are as the DFT code divides it among the atoms, and another division would give other shares.", "caution": "Some of these results are doubtful; see the notes after them.", "zero_of_the_shifts": "The blank only adds HfO₂ to HfO₂, which should shift nothing, yet its vacuum step lies 0.26 ± 0.05 V from that of the stack with no layer, for an unknown cause. So the zero of these shifts is unsure by about that much, and those from the blank were mostly more negative than the measured ones. This layer's mean shift is negative from the blank and positive from the stack with no layer, so the calculation doesn't show which way it moves a threshold.", "threshold_shift_of_all_cells_V": {"mean": -0.07, "standard_error": 0.08, "cells": 127, "mean_from_the_stack_with_no_layer": 0.189}, "r2SCAN": {"vacuum_step_hafnia_less_silica_eV": -0.911, "slab_gap_eV": 4.107, "highest_filled_state_shares": {"O": 0.95, "Si": 0.0, "Hf": 0.05, "B": 0.0}, "lowest_empty_state_shares": {"O": 0.44, "Si": 0.0, "Hf": 0.54, "B": 0.02}, "threshold_shift_V": -0.379, "largest_force_left_eV_per_angstrom": 0.89, "dopants": {"B": {"effective_coordination_number": 2.95, "oxygen_bond_angstrom": 1.369, "share_of_its_oxygens_on_Si": 0.33, "share_of_its_oxygens_on_Hf": 0.39}}, "Si_O_Si_bridges": 44, "oxygens_on_one_Si": 8, "O_O_bonds": 0}, "structure_from_the_learned_potentials": {"cell_angstrom": [10.5, 10.5, 29.0], "elements": "O Si O Si O O O Si Si Si Si O O O O O O O Si O O O O O O O O Si Si O O O Si Si Si Si O O O O O Si O Si Si O O Si O O O Si Si Si O O Si O O O O O O O O O O Si Si O O Si O O O Hf Hf O O O O Hf Hf O O Hf O O O Hf Hf O Hf O O O O O O Hf Hf Hf O Hf Hf O O O O O O O O O Hf Hf Hf O O O O Hf Hf O O O Hf O O Hf O Hf Hf O Hf O O O O Hf O O O O B B O O O B B O O B O O O O B B O B O O", "tags": "00011100100010000111001100100010110000110000111000011111110011111011111012211122112222122111112111222211121111111112222122222211112121212212222211111111111111111111", "positions_angstrom": [[5.39, 8.342, 5.986], [2.246, 3.444, 6.07], [2.34, 6.485, 8.054], [3.631, 8.892, 11.03], [0.386, 4.821, 11.944], [6.801, 9.886, 13.542], [1.194, 2.421, 5.352], [0.856, 8.887, 6.568], [7.406, 4.029, 10.174], [4.861, 2.137, 6.684], [2.404, 6.354, 6.425], [0.125, 1.775, 7.677], [9.886, 9.518, 10.259], [1.341, 10.381, 6.131], [5.27, 7.155, 8.301], [6.27, 3.005, 6.696], [5.158, 4.375, 8.544], [2.297, 2.317, 12.164], [2.098, 1.004, 11.203], [7.005, 7.672, 12.236], [3.773, 2.955, 5.777], [7.704, 4.504, 8.58], [7.63, 1.193, 15.501], [4.241, 3.068, 10.779], [3.962, 6.274, 6.056], [1.108, 8.76, 8.166], [2.537, 8.155, 10.129], [6.443, 4.4, 7.549], [5.823, 9.786, 6.599], [7.312, 9.922, 6.01], [7.49, 9.964, 10.896], [1.628, 7.661, 5.83], [7.395, 6.12, 12.418], [8.44, 2.358, 12.468], [0.986, 2.712, 8.657], [5.941, 8.342, 9.157], [6.418, 5.698, 6.557], [5.719, 9.681, 8.228], [3.391, 0.012, 11.039], [9.01, 6.106, 12.392], [4.353, 1.982, 8.235], [0.433, 1.247, 6.174], [5.031, 0.62, 6.126], [8.786, 10.09, 6.563], [10.014, 10.204, 11.739], [5.122, 8.584, 10.504], [3.54, 8.058, 12.403], [1.553, 7.498, 9.067], [9.752, 8.802, 6.3], [9.444, 0.815, 5.711], [1.853, 4.984, 5.734], [3.025, 3.675, 11.623], [0.75, 4.998, 10.36], [7.597, 9.162, 12.349], [9.329, 1.153, 11.896], [10.338, 5.354, 14.201], [6.646, 0.833, 14.239], [6.491, 2.697, 9.894], [0.121, 3.906, 9.304], [8.699, 10.322, 8.179], [7.572, 8.144, 9.225], [6.831, 5.283, 11.109], [6.938, 5.583, 13.884], [0.496, 6.52, 9.847], [1.589, 1.677, 9.798], [2.088, 3.343, 7.668], [2.313, 4.587, 10.477], [8.413, 9.519, 9.569], [4.974, 2.975, 9.368], [8.484, 3.425, 11.237], [6.948, 1.9, 13.025], [5.295, 6.881, 6.699], [8.774, 7.615, 19.578], [7.768, 0.565, 23.644], [7.44, 9.315, 21.83], [1.578, 4.033, 17.937], [7.278, 0.385, 18.099], [0.611, 5.868, 17.905], [10.208, 0.57, 23.593], [4.911, 9.322, 21.634], [5.12, 1.232, 17.155], [8.747, 2.96, 15.75], [1.077, 4.065, 22.119], [2.517, 4.064, 23.646], [4.958, 7.57, 23.592], [8.913, 5.815, 23.219], [0.181, 3.882, 16.053], [7.768, 4.065, 23.648], [2.19, 2.315, 21.831], [9.787, 2.301, 19.57], [4.761, 5.912, 19.521], [0.542, 2.171, 17.965], [7.104, 4.248, 18.325], [3.442, 0.074, 19.303], [2.518, 0.564, 23.645], [5.106, 0.726, 14.842], [0.777, 7.522, 19.975], [0.802, 0.603, 19.98], [7.44, 2.317, 21.832], [3.662, 5.815, 23.22], [3.663, 9.314, 23.219], [6.327, 4.067, 22.121], [8.145, 2.412, 17.759], [9.797, 5.835, 19.529], [9.916, 9.288, 19.453], [2.19, 9.315, 21.831], [8.741, 4.013, 19.743], [6.108, 7.556, 19.956], [7.51, 4.469, 15.902], [3.038, 5.358, 18.491], [6.0, 9.201, 17.79], [6.255, 0.368, 19.826], [3.384, 10.355, 16.353], [8.438, 5.749, 18.03], [4.922, 9.313, 19.545], [1.076, 0.565, 22.12], [8.914, 2.316, 23.221], [10.208, 4.071, 23.59], [10.162, 2.322, 21.635], [0.834, 4.01, 19.806], [7.768, 7.565, 23.645], [1.077, 7.566, 22.117], [8.913, 9.315, 23.22], [2.517, 7.564, 23.643], [10.161, 9.324, 21.634], [10.161, 5.824, 21.634], [7.358, 7.521, 17.904], [0.969, 9.292, 18.07], [8.794, 0.56, 19.537], [2.013, 7.334, 18.329], [2.19, 5.814, 21.831], [1.934, 0.58, 18.292], [6.327, 7.565, 22.119], [3.085, 2.449, 17.675], [6.326, 0.565, 22.119], [6.079, 4.372, 20.022], [7.44, 5.814, 21.833], [10.208, 7.57, 23.59], [5.28, 3.46, 17.752], [3.662, 2.314, 23.221], [4.912, 2.321, 21.637], [4.958, 4.069, 23.592], [4.958, 0.567, 23.592], [4.911, 5.824, 21.636], [4.48, 2.447, 17.58], [3.373, 7.82, 13.705], [3.424, 4.637, 12.864], [3.479, 8.897, 14.537], [2.04, 4.576, 14.812], [7.274, 5.745, 15.237], [4.553, 0.584, 16.063], [9.205, 9.198, 12.73], [3.591, 7.683, 19.483], [10.065, 5.412, 12.854], [5.923, 6.001, 17.938], [1.078, 10.479, 11.964], [8.544, 9.339, 17.773], [9.127, 2.938, 13.816], [3.218, 9.015, 15.854], [2.848, 5.284, 13.914], [3.07, 6.585, 14.211], [0.682, 4.61, 14.984], [2.847, 8.038, 16.663], [7.349, 6.907, 15.894]]}, "structure_after_r2SCAN": {"cell_angstrom": [10.5, 10.5, 29.0], "elements": "O Si O Si O O O Si Si Si Si O O O O O O O Si O O O O O O O O Si Si O O O Si Si Si Si O O O O O Si O Si Si O O Si O O O Si Si Si O O Si O O O O O O O O O O Si Si O O Si O O O Hf Hf O O O O Hf Hf O O Hf O O O Hf Hf O Hf O O O O O O Hf Hf Hf O Hf Hf O O O O O O O O O Hf Hf Hf O O O O Hf Hf O O O Hf O O Hf O Hf Hf O Hf O O O O Hf O O O O B B O O O B B O O B O O O O B B O B O O", "tags": "00011100100010000111001100100010110000110000111000011111110011111011111012211122112222122111112111222211121111111112222122222211112121212212222211111111111111111111", "positions_angstrom": [[5.39, 8.342, 5.986], [2.246, 3.444, 6.07], [2.34, 6.485, 8.054], [3.609, 8.939, 11.005], [0.316, 4.907, 11.876], [6.719, 10.081, 13.471], [1.194, 2.421, 5.352], [0.856, 8.887, 6.568], [7.374, 4.104, 10.151], [4.861, 2.137, 6.684], [2.404, 6.354, 6.425], [0.125, 1.775, 7.677], [9.868, 9.516, 10.28], [1.341, 10.381, 6.131], [5.27, 7.155, 8.301], [6.27, 3.005, 6.696], [5.158, 4.375, 8.544], [2.28, 2.372, 12.174], [2.091, 1.052, 11.216], [6.938, 7.843, 12.197], [3.773, 2.955, 5.777], [7.704, 4.504, 8.58], [7.469, 1.415, 15.384], [4.209, 3.058, 10.76], [3.962, 6.274, 6.056], [1.108, 8.76, 8.166], [2.52, 8.18, 10.12], [6.443, 4.4, 7.549], [5.823, 9.786, 6.599], [7.312, 9.922, 6.01], [7.47, 10.083, 10.842], [1.628, 7.661, 5.83], [7.4, 6.3, 12.167], [8.517, 2.488, 12.38], [0.986, 2.712, 8.657], [5.941, 8.342, 9.157], [6.418, 5.698, 6.557], [5.719, 9.681, 8.228], [3.376, 0.058, 11.028], [9.005, 6.385, 11.954], [4.353, 1.982, 8.235], [0.433, 1.247, 6.174], [5.031, 0.62, 6.126], [8.786, 10.09, 6.563], [9.995, 10.312, 11.706], [5.095, 8.617, 10.481], [3.46, 8.129, 12.379], [1.553, 7.498, 9.067], [9.752, 8.802, 6.3], [9.444, 0.815, 5.711], [1.853, 4.984, 5.734], [3.031, 3.714, 11.62], [0.749, 5.015, 10.318], [7.54, 9.328, 12.324], [9.373, 1.305, 11.697], [10.263, 5.909, 13.904], [6.567, 1.077, 14.06], [6.489, 2.74, 9.924], [0.121, 3.906, 9.304], [8.699, 10.322, 8.179], [7.568, 8.16, 9.26], [6.761, 5.435, 10.925], [7.078, 5.602, 13.579], [0.48, 6.528, 9.799], [1.589, 1.7, 9.803], [2.088, 3.343, 7.668], [2.311, 4.628, 10.483], [8.403, 9.546, 9.573], [4.976, 2.975, 9.371], [8.49, 3.621, 11.218], [7.001, 2.07, 12.847], [5.295, 6.881, 6.699], [8.434, 8.049, 19.107], [7.437, 1.004, 23.122], [7.109, 9.754, 21.309], [1.302, 4.49, 17.467], [6.971, 0.774, 17.613], [0.281, 6.312, 17.444], [9.878, 1.009, 23.071], [4.58, 9.761, 21.113], [4.776, 1.67, 16.741], [8.855, 3.136, 15.679], [0.746, 4.504, 21.598], [2.186, 4.503, 23.124], [4.627, 8.009, 23.071], [8.582, 6.254, 22.698], [0.106, 4.388, 15.669], [7.437, 4.504, 23.126], [1.859, 2.754, 21.31], [9.389, 2.708, 19.082], [4.445, 6.357, 18.991], [-0.08, 2.545, 17.245], [6.771, 4.65, 17.84], [3.043, 0.405, 18.702], [2.187, 1.003, 23.124], [4.976, 1.128, 14.458], [0.447, 7.975, 19.47], [0.487, 1.131, 19.416], [7.109, 2.756, 21.311], [3.331, 6.254, 22.699], [3.332, 9.753, 22.698], [5.996, 4.506, 21.599], [7.759, 2.786, 17.49], [9.468, 6.272, 19.05], [9.57, 9.696, 18.951], [1.859, 9.754, 21.309], [8.42, 4.456, 19.293], [5.778, 7.99, 19.428], [7.6, 4.694, 15.647], [2.711, 5.8, 17.986], [5.664, 9.623, 17.262], [5.885, 0.796, 19.326], [3.175, 10.707, 15.816], [8.078, 6.18, 17.642], [4.594, 9.745, 19.025], [0.746, 1.004, 21.598], [8.583, 2.755, 22.699], [9.878, 4.51, 23.068], [9.832, 2.762, 21.114], [0.511, 4.336, 19.275], [7.437, 8.004, 23.123], [0.747, 8.005, 21.596], [8.582, 9.754, 22.698], [2.186, 8.003, 23.122], [9.831, 9.764, 21.112], [9.83, 6.263, 21.112], [7.054, 7.926, 17.39], [0.606, 9.722, 17.549], [8.45, 0.923, 19.105], [1.662, 7.792, 17.814], [1.859, 6.253, 21.309], [1.548, 0.994, 17.749], [5.996, 8.004, 21.598], [2.71, 2.858, 17.2], [5.996, 1.004, 21.597], [5.717, 4.791, 19.503], [7.109, 6.254, 21.312], [9.878, 8.009, 23.069], [4.893, 3.937, 17.198], [3.332, 2.754, 22.7], [4.581, 2.76, 21.115], [4.627, 4.508, 23.071], [4.628, 1.006, 23.07], [4.58, 6.263, 21.114], [4.122, 2.891, 17.095], [3.805, 7.915, 13.67], [3.486, 4.671, 12.838], [4.022, 9.024, 14.43], [1.982, 5.215, 14.624], [7.326, 5.912, 14.916], [4.326, 0.975, 15.63], [9.133, 9.409, 12.75], [3.264, 8.114, 18.926], [10.012, 5.746, 12.579], [5.592, 6.431, 17.399], [1.06, 10.54, 11.98], [8.234, 9.73, 17.277], [9.233, 2.964, 13.752], [3.207, 9.337, 15.465], [3.088, 5.524, 13.829], [3.804, 6.642, 14.168], [0.616, 5.175, 14.674], [2.415, 8.448, 16.095], [7.27, 7.141, 15.44]]}, "notes_on_the_results": {"known_limit": "The melt's height was fixed by an assumed volume for each oxide, mostly near its crystal's, so the added thickness largely repeats that input, and says little about which volumes suit a glass. Also, the blank's own HfO₂ opens about two Si–O–Si bridges a cell, and leaves about four more oxygens on one Si, so a gain in bridges against the blank needn't mean that a layer makes any. "}, "run_times": ["melt and quench of 2 cells with the learned potential PET-MAD, 64 runs (164 atoms): 2,351 to 4,803 s each on 4 vCPUs (AMD EPYC, Intel Xeon).", "r²SCAN relaxation, 128 runs (164 atoms): 96 to 655 s each on 16 vCPUs (AMD EPYC, Intel Xeon).", "HSE06 single point, 4 runs (164 atoms): 414 to 902 s each on 16 vCPUs (AMD EPYC, Intel Xeon)."]}